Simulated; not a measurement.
{"formula": "KCoCrF6", "space_group": "P-1", "property": "Bader charges", "method": {"name": "r²SCAN+U (U = 2.3 eV on Co and 1 eV on Cr), with Bader's analysis of the density", "program": "our DFT code", "known_error": "In our tests on over 100 crystals, our DFT code's and VASP's mean charges of an element differed by 0.01 e in the median, and by about 0.3 e at most, in perchlorates, where our DFT code's match a calculation with all the electrons."}, "notes": ["Sites are numbered by element in the order of the structure's list, and are given only where an element's atoms differ by 0.05 e or more.", "A Bader charge is not an oxidation state: in a salt it's usually smaller, and in an alloy it also counts how the atoms share the space.", "Our own script averages the atoms' charges, and gives any maximum of the density on a bond between two like atoms of a non-metal or metalloid to those atoms.", "The remaining notes are on the crystal's structure and ground state.", "The crystal's structure is within 0.1 Å of space group C2/m.", "In our tests on five chlorides and bromides, the gap in r²SCAN with a U was up to 1.5 eV too narrow. We have tested no fluoride, whose gap may be several eV too narrow.", "r²SCAN+U can choose the wrong magnetic order, or give one to a crystal that really has none.", "With a U, an order of the d orbitals can distort a crystal far more than it really does."], "caution": "The crystal's structure or ground state is in some doubt; see the notes after the results.", "structure": {"cell": {"a": 7.246, "b": 7.272, "c": 7.272, "alpha": 60.24, "beta": 60.87, "gamma": 60.93}, "sites": [["K", "2i", 0.3488, 0.3305, 0.3335], ["Co", "1a", 0, 0, 0], ["Co", "1d", 0.5, 0, 0], ["Cr", "1b", 0, 0, 0.5], ["Cr", "1c", 0, 0.5, 0], ["F", "2i", 0.0503, 0.096, 0.6664], ["F", "2i", 0.0539, 0.6654, 0.0942], ["F", "2i", 0.0731, 0.6921, 0.692], ["F", "2i", 0.3082, 0.3304, 0.9456], ["F", "2i", 0.3087, 0.9472, 0.3317], ["F", "2i", 0.3264, 0.9229, 0.9188]], "relaxed_in": "r²SCAN+U (U = 2.3 eV on Co and 1 eV on Cr)", "starting_structure": "a calculated one from the Alexandria database"}, "values": {"mean_charges_e": {"K": 0.93, "Co": 1.56, "Cr": 2.07, "F": -0.76}, "charges_of_unlike_sites_e": {"F1": -0.76, "F2": -0.76, "F3": -0.74, "F4": -0.76, "F5": -0.76, "F6": -0.79}, "mean_basin_volumes_Å3": {"K": 23.0, "Co": 9.2, "Cr": 7.4, "F": 15.0}}, "ground_state": {"method": "r²SCAN+U", "program": "our DFT code", "energy_above_hull_meV_per_atom": 24, "magnetic_order": "ferrimagnetic", "kind_of_order_is_decided_in_this_method": false}, "notes_on_the_results": {"notes": ["The basins leave out 6% of the cell, where the density is under 0.001 electrons per bohr³.", "The remaining notes are on the crystal's structure and ground state.", "The crystal's relaxation moved far from the starting structure.", "The crystal's relaxation began in space group Imma with 18 atoms in the primitive cell, and didn't keep that symmetry.", "The magnetic order is undecided, since the lowest states are too close to rank with confidence. Its opposed Co and Cr moments are equal, as in an antiferromagnet, and it counts as ferrimagnetic only because no symmetry relates their sites.", "In rougher runs, whose k-points may differ, another magnetic order lies only 0.5 meV per Co or Cr atom above the one that is given, and has a gap in r²SCAN+U that is about 0.4 eV narrower."]}, "run_times": {"this_property": ["Our DFT code, r²SCAN+U single point with Bader charges (18 atoms, 144 k-points, spin-polarised): 1.7 min on 16 vCPUs (Intel Xeon)."]}}